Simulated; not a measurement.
{"formula": "ZrC", "space_group": "Fm-3m", "property": "the elastic constants, and the bulk, shear and Young's moduli", "method": {"name": "small strains, starting from the crystal as relaxed in SCAN", "program": "VASP 6.6.1", "run_in": "SCAN", "as_run": ["VASP strained the relaxed crystal, in SCAN."], "in_general": "The cell is strained slightly along each independent direction, its atoms are relaxed, and the elastic constants are read from the stresses, in the ground state's own method and magnetic order. The moduli are Hill's means for a dense polycrystal at 0 K. They say how a perfect crystal gives at first, and nothing of when it yields or breaks. Our DFT code, VASP or ABINIT gives the forces and stresses, and our own scripts fit the constants to them. Outside our DFT code they also relax the atoms, and they correct VASP's stress for its cutoff."}, "notes": ["VASP strained the relaxed crystal, in SCAN."], "structure": {"cell": {"a": 4.709}, "sites": [["Zr", "4a", 0, 0, 0], ["C", "4b", 0.5, 0.5, 0.5]], "relaxed_in": "SCAN", "starting_structure": "a measured one from the Crystallography Open Database"}, "values": {"bulk_modulus_in_GPa": 230, "shear_modulus_in_GPa": 171, "Young's_modulus_in_GPa": 412}, "notes_on_the_results": {"notes": ["Elastic constants in GPa (atoms relaxed under strains of about 2%): C₁₁ = 475, C₁₂ = 108, C₄₄ = 164.", "A polycrystal, by Hill's mean: bulk modulus 230 GPa, shear modulus 171 GPa, Young's modulus 412 GPa, Poisson's ratio 0.20."]}, "run_times": {"this_calculation": ["The learned potential PET-OMat, finite-difference Hessian to precondition DFT's relaxation, 2 runs (2 atoms): 1 s each on 4 vCPUs (AMD EPYC).", "VASP, SCAN relaxation in a fixed cell for the elastic constants, 2 runs (2 atoms, 25×25×25 k-mesh, 1 step): 3.4 to 4.5 min each on 16 vCPUs (AMD EPYC).", "Together these used 2.1 vCPU-hours."]}}